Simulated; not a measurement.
{"film": "amorphous Ga₂O₃", "defect": "one or two trapped holes", "series": "Trapped holes in amorphous Ga₂O₃, from site to site", "method": "Plane-wave PAW DFT in our DFT code, at the one k-point (¼, ¼, ¼) and at the film's own fixed lattice. r²SCAN found the structures, with the middle of a smooth cutoff at 330 eV in the searches and then at 540 eV. HSE06, DD-PBE0 and HISS are single points at those structures, at 510 eV. DD-PBE0 has 1/ε∞ = 0.307 of exact exchange, by the film's calculated ε∞, and HISS is a double range-separated hybrid. An even number of electrons was relaxed without spin, and then tested for a lower magnetic state in r²SCAN, but not in the hybrids. \"HSE06, relaxed\" is no single point, but has each structure converged again in HSE06. At each charge DFT relaxed starting structures about the site. Where a first round of those gave a form of the wanted sort, with an even number of electrons, a learned potential proposed more. The lowest form of that sort was taken, which needn't be the lowest in the cell. Where hops were searched, it then settled, step by step, into any lower minimum that it reaches with its charge kept, either over less than 0.2 eV or, if that minimum is no hop away, by a way no higher than its lowest hop. The film wasn't annealed about it. No atom comes or goes, and charge 0 is the perfect film. At +2 two O are bonded, as a peroxide. The first starts lay within about 3.5 Å of the chosen O, and were followed wherever they relaxed to. At +1 one hole is trapped, within 4.2 Å of the chosen O, and may lie on other atoms. A single hole counts as trapped if two atoms have at least 0.45 of its spin in r²SCAN, by Hirshfeld's moments. r²SCAN tends to spread a hole, and to distort the film too little about it. It may find none where a hybrid would, and the hybrids' single points may bind one too weakly. That, or a missed form, would make the correlation energy U too low. So a hole was also relaxed in HSE06 directly, with the metals pushed back from one O near the defect, and the spin set there. It began from r²SCAN's lowest minimum, or from the form with no hole, and r²SCAN's starts may include its result. In \"HSE06, relaxed\", levels and comparisons between sites take the lower of the two forms, unless that hole went over 4.2 Å away. Where it's over 0.1 eV the lower, those comparisons leave out the other methods' values that involve this charge, as a film's means always do. They leave out those values in every method where HSE06's hole didn't stay at the defect, and r²SCAN's lies over 0.2 eV above one that spread or went elsewhere. A formation energy has the Fermi level at the same method's conduction edge and has Kumagai and Oba's correction for a charge's images. A level (q/q′) is the Fermi level at which those charges' lowest forms tie. Unless they say otherwise, levels are counted from the same method's conduction edge in the perfect cell, with its atoms at rest, so a positive one is in the band. The valence edge is that cell's highest filled level, and a level under it means that the holes would rather be in the band. Two charges' forms may lie at different places, and what is calculated from both then includes the energy of that move. The edges are from a 2×2×2 mesh through Γ. Electrons that spread over more than a quarter of the atoms are the band's, and give no value. Atoms' charges and spins, lengths and harmonic wavenumbers are r²SCAN's, the last with all but the defect's own atoms held. A free energy adds the ideal gases, those atoms' modes and an O₂'s spin states, less the chosen O's three modes for each O of the film that those atoms include or replace, and no other change in the film's vibrations or edges. To see whether the glass itself had relaxed, each of r²SCAN's forms was undone and relaxed, which can miss a gain. A form one hop away wasn't, and may include one. It's the end of a hop that was recorded, and others may end lower. In, Ga and Zn count as bonded to O, F or N within 2.65, 2.35 and 2.5 Å, and to Cl within 0.35 more. Two anions are bonded within 2.1 Å, or 2.3 with Cl. A metal's count of O leaves out an added O₂. Its bond to O is broken or made if it passes that length by 0.15 Å on both sides. Coordinates are in Å from the middle of the defect's anions, or from the O that has most of a lone hole, as are a form's distances to the chosen site and to other forms. The film's change leaves out any atom that is added or taken out, with its bonds.", "film's_making": "The film is modelled by 8 cubic, periodic and stoichiometric cells of 180 atoms, with no surface and no hydrogen of their own. A learned potential cooled each from a melt, at 10 K/ps from 1,900 to 700 K, at no pressure. r²SCAN relaxed the cells to zero pressure, though a cube keeps a shear stress of about 1 GPa, and aged them: it put a vacancy (neutral, and +2) or a proton at each O, or a hydride beside each metal atom, relaxed, undid that and relaxed again, and kept any form that was over 0.04 eV lower with no O–O or metal–metal bond. A wider search can still find lower ones. A sputtered or ALD film isn't made so, and its structure may differ.", "known_errors": "At 30 sites of ten such defects in three compositions, r²SCAN's search was repeated with up to twice the starts and other random shakes. Of their 55 forms, 51 kept their energy within 0.05 eV. The other four differed by 0.3 to 0.5 eV (20 to 35% of r²SCAN's mean gap), two each way, so a search can miss a lower form. In cells four times as large, relaxed again in r²SCAN at the lower cutoff and with no new search, 55 formation energies moved by 0.13 eV, and 39 levels by 0.12 (root mean squares; both about 9% of that gap). Those of charged added O, of two holes and of two trapped electrons moved by up to 0.5. One lone hole spread further there. At the same structures, 16 r²SCAN levels differed in VASP by 0.04 eV, and 47 formation energies by 0.08 (root mean squares; 3 and 6% of that gap). From each method's conduction edge, 27 two-electron levels of added O, and of N, F or Cl in an O's place, lay on average 0.60 eV higher in r²SCAN than in the RPA with G₀W₀'s edge, and 0.42 higher in HSE06 (20 and 14% of G₀W₀'s gap). DD-PBE0's and HISS's differed from the RPA's by 2 and 4% of it (root mean squares).", "lab_check": "No energy or level of this defect in an amorphous film was compared with a measurement, so those and their trends with composition are unchecked. We found no sound measured energy of a peroxide of In, Ga or Zn. In crystals, the enthalpies of making Li₂O₂, SrO₂ and BaO₂ from their metals' oxides and O₂ were compared with measured ones, at 298 K and with r²SCAN's harmonic modes. HSE06's were too high by 0.29 eV for each added O (a root mean square; 49% of their size), which misses our bar of 0.2 eV, DD-PBE0's by 49%, HISS's by 41% and r²SCAN's by 27%. HSE06's changes between metals were off by 17% of the measured changes, within our bar of 50%. In crystalline β-Ga₂O₃ a spin resonance is put down to a hole that traps itself on one O, though that is disputed. r²SCAN's search found none there, which is a miss. HSE06's direct relaxation was added after that, and so doesn't count, but traps one, with its level 0.14 eV (3% of the gap) over the valence edge. HSE06's gap of amorphous InGaZnO₄ is 21% under measured ones, and DD-PBE0's and HISS's are 8 to 9% over.", "cell": {"atoms": "Ga72 O108", "side_Å": 12.95, "film's_density_g/cm³": 5.26}, "site": "cell 1, site 75, an O that was chosen for having the largest share of its cell's highest filled level in r²SCAN", "that_O_in_the_perfect_film": {"its_metals_(and_how_many_O_each_has)": "Ga at 1.81 Å (5 O), Ga at 1.90 Å (6 O), Ga at 1.94 Å (6 O)", "Bader_charge_e": -1.33, "electron's_potential_energy_over_the_mean_at_O_eV": 0.77, "atoms_within_3.5_Å_of_it_xyz": "O 0.00 0.00 0.00; Ga 1.40 -0.14 -1.13; Ga -0.32 -0.71 1.73; Ga -1.80 0.43 -0.58; O -2.17 -0.05 1.23; O -1.39 2.29 0.01; O 0.57 1.29 2.32; O -0.60 -2.54 0.78; O 1.06 -1.91 -1.70; O 1.32 1.48 -1.99; O -1.26 0.73 -2.59; O -2.37 -1.29 -1.29; Ga -0.49 2.52 1.60; O 1.45 -1.25 2.37; O 3.03 -0.33 -0.27; Ga -0.25 2.34 -2.45; Ga 3.01 -0.96 1.49"}, "cell's_gap_eV": {"r²SCAN": 2.5, "HSE06": 3.66, "DD-PBE0": 4.97, "HISS": 4.72, "HSE06, relaxed": 3.69}, "calculated_static_permittivity_in_the_correction": 11.1, "charges": [{"charge": "+2", "starting_structures": "50, of which 2 shared their charge with a band, or had no bond to hold it", "it_is": "a peroxide ion", "bonds": ["O–O at 1.482 Å"], "its_anions": [{"atom": "O", "its_metals_(and_how_many_O_each_has)": "Ga at 1.86 Å (5 O), Ga at 2.01 Å (5 O)", "Bader_charge_e": -0.72}, {"atom": "O", "its_metals_(and_how_many_O_each_has)": "Ga at 1.85 Å (4 O), Ga at 2.27 Å (5 O)", "Bader_charge_e": -0.7}], "from_the_chosen_site_Å": 2.89, "film's_change": {"furthest_move": "Ga by 1.81 Å", "move_over_0.5_Å": "1 Ga and 4 O", "bonds_broken": "2 Ga–O", "bonds_made": "1 Ga–O"}, "atoms_within_3.5_Å_xyz": "O -0.41 0.37 0.49; O 0.41 -0.37 -0.49; Ga -1.61 0.56 -0.92; Ga 1.99 0.54 -0.85; Ga -0.31 -0.52 2.29; O -0.54 -2.14 1.25; O -1.86 -1.21 -1.54; O 2.27 1.75 0.50; Ga 0.73 2.57 1.31; Ga -1.23 -2.69 -0.42; O -0.10 1.48 2.61; O -1.16 1.50 -2.39; O -0.24 3.04 -0.10; O 2.88 -1.06 -1.17; O 0.17 -2.82 -1.77; O 1.90 1.18 -2.57; Ga 1.95 -2.64 -1.04", "its_own_atoms'_wavenumbers_cm⁻¹": [904, 571, 553, 351, 265, 215], "formation_energy_eV": {"r²SCAN": 4.85, "HSE06": 5.34, "DD-PBE0": 6.47, "HISS": 6.36, "HSE06, relaxed": 5.36}, "of_which_the_images'_correction_in_r²SCAN_eV": 0.54}, {"charge": "+1", "starting_structures": "11, of which 7 trapped their charge on other atoms", "atoms_with_at_least_0.1_of_the_hole's_spin": [{"atom": "O", "its_metals_(and_how_many_O_each_has)": "Ga at 1.93 Å (5 O), Ga at 1.99 Å (6 O)", "Bader_charge_e": -0.75, "spin": 0.81}, {"atom": "O", "its_metals_(and_how_many_O_each_has)": "Ga at 1.84 Å (4 O), Ga at 1.86 Å (4 O), Ga at 2.08 Å (6 O)", "Bader_charge_e": -1.26, "spin": 0.12, "from_the_first_Å": 2.43}], "from_the_chosen_site_Å": 3.7, "film's_change": {"furthest_move": "Ga by 1.76 Å", "move_over_0.5_Å": "1 Ga and 3 O", "bonds_broken": "3 Ga–O", "bonds_made": "2 Ga–O"}, "atoms_within_3.5_Å_xyz": "O 0.00 0.00 0.00; Ga 0.57 0.49 -1.78; Ga 1.52 -1.03 0.77; O 1.85 0.98 1.23; O 2.16 -0.40 -1.25; O 0.18 -1.59 2.14; O -1.34 0.76 -2.30; O -2.71 1.06 0.00; O 1.40 2.26 -1.31; O 1.35 -2.68 -0.16; Ga -2.91 0.08 -1.57; O -0.60 1.14 3.09; Ga 2.73 2.01 -0.04; Ga 1.12 1.74 2.73", "formation_energy_eV": {"r²SCAN": 2.5, "HSE06": 2.82, "DD-PBE0": 3.34, "HISS": 3.24, "HSE06, relaxed": 2.82}, "of_which_the_images'_correction_in_r²SCAN_eV": 0.15, "the_hole_as_it_relaxed_in_HSE06_directly,_with_that_method's_lengths_and_spins": {"atoms_with_at_least_0.1_of_the_hole's_spin": [{"atom": "O", "its_metals_(and_how_many_O_each_has)": "Ga at 1.95 Å (5 O), Ga at 1.99 Å (6 O)", "spin": 0.86}], "from_the_chosen_site_Å": 3.67, "from_the_other_charges'_forms_Å": {"+2": 2.4}, "film's_change": {"furthest_move": "Ga by 1.76 Å", "move_over_0.5_Å": "1 Ga and 3 O", "bonds_broken": "4 Ga–O", "bonds_made": "2 Ga–O"}, "formation_energy_eV": {"HSE06, relaxed": 2.82}}}], "between_the_charges'_forms_in_r²SCAN_Å": {"+2 and +1": 2.4}, "levels_from_the_conduction_edge_eV": {"(+2/0)": {"r²SCAN": -2.43, "HSE06": -2.67, "DD-PBE0": -3.23, "HISS": -3.18, "HSE06, relaxed": -2.68}, "(+2/+1)": {"r²SCAN": -2.35, "HSE06": -2.52, "DD-PBE0": -3.12, "HISS": -3.13, "HSE06, relaxed": -2.54}, "(+1/0)": {"r²SCAN": -2.5, "HSE06": -2.82, "DD-PBE0": -3.34, "HISS": -3.24, "HSE06, relaxed": -2.82}}, "those_levels_over_the_valence_edge_eV": {"(+2/0)": {"r²SCAN": 0.08, "HSE06": 1.0, "DD-PBE0": 1.73, "HISS": 1.54, "HSE06, relaxed": 1.01}, "(+2/+1)": {"r²SCAN": 0.15, "HSE06": 1.15, "DD-PBE0": 1.84, "HISS": 1.6, "HSE06, relaxed": 1.16}, "(+1/0)": {"r²SCAN": 0.01, "HSE06": 0.85, "DD-PBE0": 1.62, "HISS": 1.49, "HSE06, relaxed": 0.87}}, "correlation_energy_U,_the_second_electron's_level_less_the_first's_eV": {"r²SCAN": -0.15, "HSE06": -0.3, "DD-PBE0": -0.22, "HISS": -0.11, "HSE06, relaxed": -0.29}, "notes": ["At charge +2, the film doesn't go back once the defect is undone, but in r²SCAN stays 0.08 eV over where it began.", "At charge +1, the film doesn't go back once the defect is undone, but in r²SCAN stays 0.79 eV over where it began."], "note_on_the_runs": "A run of rough relaxations has up to four, with the time of all and the steps of the longest.", "run_times": ["rough r²SCAN relaxations of a search, in our DFT code, 32 runs (180 atoms): 173 to 2,299 s each on 4 vCPUs (AMD EPYC, Intel Xeon).", "relaxations with a learned potential, and not DFT (180 atoms): 5 s on one shared H100.", "r²SCAN relaxation and single point, in our DFT code, 4 runs (180 atoms): 208 to 676 s each on 8 vCPUs (AMD EPYC, Intel Xeon).", "single points in HSE06, DD-PBE0, HISS, with the search for lower states, in our DFT code, 2 runs (180 atoms): 52 to 108 s each on one H100.", "HSE06 relaxation and single point, in our DFT code, 3 runs (180 atoms): 28 to 72 s each on one H100.", "r²SCAN force constants by finite differences, in our DFT code, 2 runs (180 atoms): 431 to 523 s each on 8 vCPUs (Intel Xeon).", "r²SCAN relaxation and single point, in our DFT code (180 atoms): 22 s on one H200.", "rough r²SCAN relaxations of a search, in our DFT code (180 atoms): 8 s on one H200.", "single points in HSE06, DD-PBE0, HISS, with the search for lower states, in our DFT code (180 atoms): 41 s on one H200.", "HSE06 relaxation and single point, in our DFT code (180 atoms): 21 s on one H200.", "single points in r²SCAN, HSE06, DD-PBE0, HISS, with the search for lower states, in our DFT code (180 atoms): 126 s on one H200.", "single points in HSE06, with the search for lower states, in our DFT code (180 atoms): 99 s on one H200."]}